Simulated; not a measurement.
{"formula": "Rb3NbS4", "space_group": "Pnma", "property": "spin–orbit splittings at the band edges", "method": {"name": "r²SCAN with spin–orbit coupling", "program": "dft", "known_error": "In our tests on 11 semiconductors with no atom heavier than tellurium, r²SCAN's split-off energies were typically 5% under the measured ones (in Carrier and Wei, arXiv:cond-mat/0403409), while its gaps are usually too narrow, and its spin splittings have had only one test against measurement (Sakano et al., arXiv:1205.3005)."}, "notes": ["The bands, and so the gap, were made self-consistent with spin–orbit coupling, with no atom moved.", "The crystal has an inversion, which with time reversal keeps every level twofold, so no band's spins are split.", "The remaining notes are on the crystal's structure and ground state.", "The gap in r²SCAN+rVV10 is typically 20 to 30% too narrow, by our tests."], "structure": {"cell": {"a": 9.56, "b": 10.964, "c": 9.611}, "sites": [["Rb", "4c", 0.1419, 0.25, 0.0853], ["Rb", "8d", 0.0509, 0.5419, 0.2904], ["Nb", "4c", 0.2181, 0.25, 0.5161], ["S", "4c", -0.0019, 0.25, 0.4225], ["S", "4c", 0.1997, 0.25, 0.752], ["S", "8d", 0.1669, 0.5779, 0.9499]], "relaxed_in": "r²SCAN+rVV10", "starting_structure": "a measured one from the Crystallography Open Database"}, "values": {"r²SCAN_gap_without_the_coupling_eV": 2.8, "r²SCAN_gap_with_the_coupling_eV": 2.8, "valence_top_at": "Γ", "conduction_bottom_at": "Γ", "valence_spin_splitting_meV": 0, "valence_spin_splitting_coefficient_α_eV_Å": 0, "conduction_spin_splitting_meV": 0, "conduction_spin_splitting_coefficient_α_eV_Å": 0}, "ground_state": {"method": "r²SCAN+rVV10", "program": "dft", "energy_above_hull_meV_per_atom": 0, "magnetic_order": "none"}, "notes_on_the_results": {"notes": ["Without the coupling, neither edge is a threefold level that lies clear of the other bands, so no split-off energy is given."]}, "run_times": {"this_property": ["r²SCAN single point, 2 runs (32 atoms): 12 s (3×3×3 k-mesh) and 14 s (36 k-points) on 16 vCPUs (AMD EPYC).", "r²SCAN single point with band energies, 2 runs (32 atoms, 3×3×3 k-mesh): 14 s (bands at 4 k-points) and 28 s (bands at 46 k-points) on 16 vCPUs (AMD EPYC).", "r²SCAN+SOC single point with band energies (32 atoms, 3×3×3 k-mesh, with a search for the band edges over many further k-points): 58 s on 16 vCPUs (AMD EPYC).", "Together these used 34 vCPU-minutes."]}}